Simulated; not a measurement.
{"formula": "CaIn2Te4", "space_group": "I-4", "property": "spin–orbit splittings at the band edges", "method": {"name": "r²SCAN with spin–orbit coupling", "program": "dft", "known_error": "In our tests on 11 semiconductors with no atom heavier than tellurium, r²SCAN's split-off energies were typically 5% under the measured ones (in Carrier and Wei, arXiv:cond-mat/0403409), while its gaps are usually too narrow, and its spin splittings have had only one test against measurement (Sakano et al., arXiv:1205.3005)."}, "notes": ["The bands, and so the gap, were made self-consistent with spin–orbit coupling, with no atom moved.", "Coordinates of k are in the reciprocal axes of the conventional cell.", "The remaining notes are on the crystal's structure and ground state.", "The gap in r²SCAN+rVV10 is typically 20 to 30% too narrow, by our tests.", "With spin–orbit coupling a gap in r²SCAN+rVV10 is usually too narrow, so it needn't be nearer the real one than the gap without."], "caution": "The crystal's structure or ground state is in some doubt; see the notes after the results.", "values": {"r²SCAN_gap_without_the_coupling_eV": 1.85, "r²SCAN_gap_with_the_coupling_eV": 1.6, "valence_top_at": "near k = (0.31, 0.02, 0)", "conduction_bottom_at": "Γ", "valence_spin_splitting_meV": 290, "conduction_spin_splitting_meV": 0, "conduction_spin_splitting_coefficient_α_eV_Å": 0.19}, "structure": {"cell": {"a": 7.285, "c": 9.566}, "sites": [["Ca", "2a", 0, 0, 0], ["In", "2b", 0, 0, 0.5], ["In", "2c", 0, 0.5, 0.25], ["Te", "8g", 0.2221, 0.2351, 0.6555]], "relaxed_in": "r²SCAN+rVV10", "starting_structure": "a guess, made by putting other elements into another crystal's structure, and relaxing or resizing it with learned potentials"}, "ground_state": {"method": "r²SCAN+rVV10", "program": "dft", "energy_above_hull_meV_per_atom": 92, "magnetic_order": "none"}, "notes_on_the_results": {"notes": ["Without the coupling, neither edge is a threefold level that lies clear of the other bands, so no split-off energy is given.", "Spins at the valence edge: the band's two branches lie 291 meV apart. The edge is a valley away from the k-points at which time reversal makes them meet, so it has no linear coefficient. Of such points the band comes nearest to the edge at Γ, 73 meV lower, near which its branches part by 2αk, with α of 0.41 eV Å across [0 0 1] and next to nothing along it.", "Spins at the conduction edge: the band's two branches lie within 1 meV of each other. Near Γ they part by 2αk, with a linear coefficient α of 0.19 eV Å across [0 0 1] and next to nothing along it. The spins turn the opposite way to k as k goes round the point, in Dresselhaus's pattern. Their component along any one axis makes up at most 50% of their squared length, with each direction of k weighted by its splitting squared. Rashba's pattern makes up 0% of the spins' squared length, with the same weights.", "The remaining notes are on the crystal's structure and ground state.", "The crystal's relaxation moved far from the starting structure.", "Another structure of this formula, one built by analogy with a form of SrIn₂Te₄, in space group Cccm, lies 59 meV per atom below the crystal."]}, "run_times": {"this_property": ["r²SCAN single point, 2 runs (7 atoms): 11 s (4×4×4 k-mesh) and 17 s (144 k-points) on 4 vCPUs (Intel Xeon).", "r²SCAN single point with band energies, 3 runs (7 atoms, 4×4×4 k-mesh): from 14 s (bands at 13 k-points) to 25 s (bands at 45 k-points) on 4 vCPUs (Intel Xeon), summing to 53 s.", "r²SCAN+SOC single point with band energies (7 atoms, 4×4×4 k-mesh, with a search for the band edges over many further k-points): 24 s on 16 vCPUs (Intel Xeon).", "Together these used 12 vCPU-minutes."]}}